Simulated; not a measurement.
{"stack_from_the_bottom_up": "Mo(110) | W(110), with about 50% of the two first planes' atoms exchanged", "subject": "The electrical resistance and the adhesion of a join of two conductors whose first planes are mixed, as at the floor of a via in a chip's wiring.", "series": ["Joins of Mo(110) and W(110) (what changes is the share of the two first planes' atoms that have changed places)"], "method": {"structure": "Plane-wave PAW r²SCAN in our DFT code, at 0 K, with a smooth cutoff centred on 450 eV and no spin–orbit coupling. The slab has 80 atoms and 56 Å², with vacuum beyond it and a dipole correction. Its crystals share one plane lattice, at which each bulk was relaxed along the normal. Each lead's outer planes keep that bulk's spacing, and the upper ones move as one block. The rest was relaxed with 16 k-points in the plane and 0.2 eV of Gaussian smearing, without spin.", "search": "The learned potentials PET-MAD-XS and PET-MAD proposed forms, in 360 relaxations and short anneals. Those varied each crystal's translation and twin, and the number of each lead's atoms at its face (by whole formula units), which come from or go to its bulk. 2 of 2 independent searches ended within 0.01 J/m² of PET-MAD's lowest. r²SCAN relaxed 1 form, and in the lowest 4 pairs of atoms were exchanged at random between the two first planes, of 8 and 8 atoms. That was done three times, and the lowest after relaxation is given. The mixing is imposed, and needn't be stable. The faces, their orientation and the repeat were chosen.", "resistance": "Landauer transmission at zero bias between two semi-infinite perfect crystals, from plane-wave PAW DFT in our DFT code, in r²SCAN, PBEsol, LAK (the meta-GGA of Lebeda, Aschebrock and Kümmel) and PBEsol+SOC (with spin–orbit coupling), all on one structure. The junction's potential comes from a slab of 160 atoms, with about 15 Å or more of each crystal, k-points that span 38 Å or more, a Gaussian smearing of 0.1 eV and no search for lower electronic states. Each crystal's potential comes from a bulk run of its own. The plane waves fade out smoothly around 450 eV in r²SCAN, 330 eV in PBEsol, 570 eV in LAK and 330 eV in PBEsol+SOC. The conductance per area, G, is averaged over the electrons' energies at 300 K, with the atoms at rest, and is summed over 2,141 inequivalent k-points in r²SCAN, which the program refined. With G₁ and G₂ the perfect crystals' ballistic conductances, the specific resistance is 1/G − (1/G₁ + 1/G₂)/2, a formula that takes the arriving electrons' directions to be randomised. 1 fΩ m² is 10⁻¹⁵ Ω m².", "adhesion": "The work of adhesion parts two materials. A bare lead is left with a perfect, pure face, for which any atoms come from or go to its bulk. So it includes the energy of unmixing. Each half keeps the stack's plane lattice, and was shaken and relaxed by r²SCAN, with no search for reconstructions. The energies are single points with 32 k-points and 0.15 eV of smearing, extrapolated to none, each with a search for lower electronic states, which tries other magnetic orders in r²SCAN only. PBEsol and RPBE use r²SCAN's structures, scaled evenly to their own mean volume of the two leads."}, "checks_and_errors": {"resistance": "This method missed its lab check. On sharp joins of 27 pairs of elemental metals, the main method differed from the resistances measured in cold, mostly sputtered multilayers by a factor of 1.8 on average, with 16 too high, and several off by over threefold. A magnet counted by a quarter of the sum of its two spins' resistances. Without the 4 pairs that mix most in those samples the mean factor was 1.6. Where two pairs' measurements differ by over 75%, it ordered them rightly 83% of the time. Through a layer of h-BN it was many orders of magnitude under the one measurement, whose transferred sheet may not have been in clean contact. We found no usable measurement for a conducting liner, a residue or a compound's join. As a second code, SIESTA with TBtrans repeated 88 of our smaller junctions in PBEsol, on the same structures and by the same formula. Of those, 53 had a liner or residue, and 81 were drawn at random. It gave no result on 2 more. It hadn't finished 2 more. Our DFT code's whole resistance differed from SIESTA's by a median 1.9%, and by at most 17%.", "adhesion": "Works of adhesion missed our lab check, on 12 similar pairs, nearly all with Cu. Clean cells at 0 K differed from the measurements, most of which were made hot, by 99% of their size on average (10 too high).", "our_tests_of_these_stacks": "In 12 stacks, longer leads with refined k-points moved the resistance by under 4%, but by 9% through graphene. In eight, denser k-points moved the work by under 1%. The other samples show how much the arrangement matters.", "limits": "Each arrangement is one small periodic patch. A small repeat has no widely spaced misfit dislocations, and fixes the crystals' orientation and strain."}, "layers_in_r²SCAN": {"lower Mo": {"crystal": "bcc", "surface_cells": 8, "principal_strains_in_the_plane_percent": [0.3, 0.3], "strain_along_the_normal_percent": -0.3}, "upper W": {"crystal": "bcc", "surface_cells": 8, "principal_strains_in_the_plane_percent": [-0.3, -0.3], "strain_along_the_normal_percent": 0.2, "least_angle_between_its_closest_rows_and_those_of_the_crystal_below_deg": 0}, "atoms_added_to_the_lower_and_the_upper_lead's_perfect_face": [0, 0]}, "resistance": {"by_method": {"r²SCAN": {"specific_resistance_fOhm_m2": 0.278, "conductance_per_fOhm_m2": 0.7513, "perfect_crystal's_ballistic_conductance_per_fOhm_m2": {"lower Mo": 1.15, "upper W": 0.807}, "percent_of_channels_reflected": {"lower Mo": 34.9, "upper W": 6.96}, "percent_that_must_reflect_for_want_of_a_channel_at_the_same_wavevector_of_this_cell": {"lower Mo": 31.0, "upper W": 1.0}, "program's_estimate_of_the_k_sum's_error_in_the_conductance_percent": 0.5}, "PBEsol": {"specific_resistance_fOhm_m2": 0.247, "conductance_per_fOhm_m2": 0.8094, "perfect_crystal's_ballistic_conductance_per_fOhm_m2": {"lower Mo": 1.18, "upper W": 0.883}, "percent_of_channels_reflected": {"lower Mo": 31.6, "upper W": 8.37}, "percent_that_must_reflect_for_want_of_a_channel_at_the_same_wavevector_of_this_cell": {"lower Mo": 28.0, "upper W": 4.0}, "change_in_the_resistance_on_every_other_k_point_percent": -3.6}, "LAK": {"specific_resistance_fOhm_m2": 0.383, "conductance_per_fOhm_m2": 0.6471, "perfect_crystal's_ballistic_conductance_per_fOhm_m2": {"lower Mo": 1.11, "upper W": 0.704}, "percent_of_channels_reflected": {"lower Mo": 41.6, "upper W": 8.04}, "percent_that_must_reflect_for_want_of_a_channel_at_the_same_wavevector_of_this_cell": {"lower Mo": 37.0, "upper W": 1.0}, "program's_estimate_of_the_k_sum's_error_in_the_conductance_percent": 0.5}, "PBEsol+SOC": {"specific_resistance_fOhm_m2": 0.326, "conductance_per_fOhm_m2": 0.7042, "perfect_crystal's_ballistic_conductance_per_fOhm_m2": {"lower Mo": 1.17, "upper W": 0.752}, "percent_of_channels_reflected": {"lower Mo": 39.6, "upper W": 6.33}, "percent_that_must_reflect_for_want_of_a_channel_at_the_same_wavevector_of_this_cell": {"lower Mo": 36.0, "upper W": 1.0}, "change_in_the_resistance_on_every_other_k_point_percent": 0.6}}, "range_across_methods_as_percent_of_their_mean": 44.3, "what_it_adds_to_a_via_of_10_by_10_nm_in_r²SCAN_ohm": 2.78, "specific_resistance_if_the_join_scattered_every_electron_at_random_from_r²SCAN's_leads_fOhm_m2": 1.05}, "adhesion": {"lower Mo | upper W": {"work_of_adhesion_J_m2": {"r²SCAN": 6.6, "PBEsol": 6.75, "RPBE": 5.78}, "work_functions_of_the_parted_faces_in_r²SCAN_eV": {"lower half": 4.5, "upper half": 4.86}}}, "other_samples": [{"r²SCAN_energy_over_the_given_form_J_m2": 0.003, "r²SCAN_specific_resistance_fOhm_m2": 0.277}, {"r²SCAN_energy_over_the_given_form_J_m2": 0.004, "r²SCAN_specific_resistance_fOhm_m2": 0.277}], "with_copper_for_comparison": {"Cu(111) | Mo(110)": {"specific_resistance_fOhm_m2": {"r²SCAN": 1.46, "PBEsol": 1.39, "LAK": 1.53}, "work_of_adhesion_J_m2": {"r²SCAN": 3.58, "PBEsol": 3.82, "RPBE": 2.85}}, "Cu(111) | W(110)": {"specific_resistance_fOhm_m2": {"r²SCAN": 3.02, "PBEsol": 2.52, "LAK": 4.1, "PBEsol+SOC": 2.96}, "work_of_adhesion_J_m2": {"r²SCAN": 3.84, "PBEsol": 4.06, "RPBE": 3.1}}}, "bonds_and_charges_in_r²SCAN": {"lower Mo | upper W": {"pairs_of_the_two_materials": {"Mo-W": {"shortest_A": 2.73, "within_3.48_A": {"per_nm2": 127.5, "mean_A": 2.9}}}, "atoms_at_the_interface": {"lower Mo": {"Mo": {"atoms": 8, "mean_bader_charge_e": 0.08}}, "upper W": {"W": {"atoms": 8, "mean_bader_charge_e": -0.08}}}}, "the leads' deeper relaxed planes": {"lower Mo": {"Mo": {"atoms": 16, "mean_bader_charge_e": 0.02}}, "upper W": {"W": {"atoms": 16, "mean_bader_charge_e": -0.01}}}, "net_bader_charge_e_per_nm2": {"lower Mo": 1.5, "upper W": -1.5}}, "structure": {"about": "The relaxed slab. Its first 16 atoms and its next 16 are perfect crystal, which the lower and the upper lead continue.", "cell_A": [[6.3198, 0.0, 0.0], [0.0, 8.9375, 0.0], [0.0, 0.0, 34.0]], "atoms_A": [["Mo", 0.0, 0.0, 8.722], ["Mo", 1.58, 2.234, 8.722], ["Mo", 3.16, 4.469, 8.722], ["Mo", 4.74, 6.703, 8.722], ["Mo", 1.58, 6.703, 8.722], ["Mo", 3.16, 0.0, 8.722], ["Mo", 4.74, 2.234, 8.722], ["Mo", 0.0, 4.469, 8.722], ["Mo", 1.58, 0.0, 6.5], ["Mo", 3.16, 2.234, 6.5], ["Mo", 4.74, 4.469, 6.5], ["Mo", 0.0, 6.703, 6.5], ["Mo", 3.16, 6.703, 6.5], ["Mo", 4.74, 0.0, 6.5], ["Mo", 0.0, 2.234, 6.5], ["Mo", 1.58, 4.469, 6.5], ["W", 0.001, 6.703, 24.365], ["W", 1.581, 0.0, 24.365], ["W", 3.161, 2.235, 24.365], ["W", 4.741, 4.469, 24.365], ["W", 1.581, 4.469, 24.365], ["W", 3.161, 6.703, 24.365], ["W", 4.741, 0.0, 24.365], ["W", 0.001, 2.235, 24.365], ["W", 4.741, 6.703, 26.611], ["W", 0.001, 0.0, 26.611], ["W", 1.581, 2.235, 26.611], ["W", 3.161, 4.469, 26.611], ["W", 0.001, 4.469, 26.611], ["W", 1.581, 6.703, 26.611], ["W", 3.161, 0.0, 26.611], ["W", 4.741, 2.235, 26.611], ["Mo", 3.161, 0.001, 17.632], ["Mo", 4.742, 2.233, 17.633], ["Mo", 4.743, 4.468, 15.4], ["Mo", 0.001, 6.702, 15.4], ["Mo", 1.58, 2.233, 17.633], ["Mo", 0.001, 0.001, 17.637], ["Mo", 0.001, 2.235, 15.403], ["Mo", 1.578, 4.468, 15.4], ["Mo", 3.16, 0.0, 13.176], ["Mo", 4.741, 2.235, 13.175], ["Mo", 0.0, 4.469, 13.17], ["Mo", 1.58, 6.702, 13.171], ["Mo", 4.741, 6.702, 13.171], ["Mo", 0.0, -0.001, 13.17], ["Mo", 1.58, 2.235, 13.175], ["Mo", 3.16, 4.469, 13.175], ["Mo", 4.74, 0.0, 10.944], ["Mo", 0.0, 2.234, 10.945], ["Mo", 1.58, 4.468, 10.947], ["Mo", 3.16, 6.704, 10.946], ["Mo", 0.0, 6.704, 10.943], ["Mo", 1.58, 0.0, 10.944], ["Mo", 3.16, 2.234, 10.948], ["Mo", 4.74, 4.468, 10.947], ["W", 4.742, 6.705, 17.632], ["W", 4.743, 0.0, 15.403], ["W", 3.161, 6.7, 15.4], ["W", 3.161, 4.466, 17.627], ["W", 0.001, 4.466, 17.632], ["W", 1.579, 6.705, 17.632], ["W", 1.578, 0.0, 15.403], ["W", 3.161, 2.237, 15.404], ["W", 3.161, 6.703, 19.876], ["W", 4.741, 0.0, 19.874], ["W", 0.001, 2.234, 19.874], ["W", 1.581, 4.469, 19.875], ["W", 4.741, 4.469, 19.875], ["W", 0.001, 6.703, 19.878], ["W", 1.581, 0.0, 19.874], ["W", 3.161, 2.234, 19.872], ["W", 1.581, 6.703, 22.118], ["W", 3.161, 0.0, 22.116], ["W", 4.741, 2.235, 22.115], ["W", 0.001, 4.469, 22.117], ["W", 3.161, 4.469, 22.117], ["W", 4.741, 6.703, 22.118], ["W", 0.001, 0.0, 22.116], ["W", 1.581, 2.235, 22.115]]}, "run_times": ["r²SCAN relaxation of a bulk crystal, in our DFT code, 2 runs (1 atoms): 4 to 5 s each on 8 vCPUs (AMD EPYC).", "r²SCAN relaxation of the bulk crystals on their common plane lattice, in our DFT code (1 atoms): 20 s on 16 vCPUs (AMD EPYC).", "search for the stack's forms with the learned potentials PET-MAD-XS and PET-MAD, 2 runs (80 atoms): 219 to 291 s each on 16 vCPUs (AMD EPYC, Intel Xeon).", "r²SCAN relaxation of the stack, in our DFT code, 4 runs (80 atoms): 14 to 18 s each on one H200.", "r²SCAN single point, in our DFT code, 5 runs (40 to 80 atoms): 23 to 39 s each on one H200.", "r²SCAN relaxation of one of the parted halves, in our DFT code, 2 runs (40 atoms): 8 to 11 s each on one H200.", "PBEsol relaxation of a bulk crystal, in our DFT code, 2 runs (1 atoms): 4 to 6 s each on 8 vCPUs (AMD EPYC).", "PBEsol single point, in our DFT code, 3 runs (40 to 80 atoms): 15 to 22 s each on one H200.", "RPBE relaxation of a bulk crystal, in our DFT code, 2 runs (1 atoms): 5 to 6 s each on 8 vCPUs (AMD EPYC).", "RPBE single point, in our DFT code, 3 runs (40 to 80 atoms): 19 to 25 s each on one H200.", "r²SCAN transmission in our DFT code, 4 runs (160 atoms): 84 to 699 s each on one H200.", "PBEsol transmission in our DFT code (160 atoms): 81 s on one H200.", "LAK transmission in our DFT code, 2 runs (160 atoms): 101 to 628 s each on one H200.", "PBEsol+SOC transmission in our DFT code (160 atoms): 390 s on one H200."]}